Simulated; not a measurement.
{"formula": "La2O2Se", "space_group": "P-3m1", "property": "Raman spectrum", "method": {"name": "harmonic modes at Γ, from force constants, Born charges and Raman tensors by perturbation theory in r²SCAN, with Placzek's formula for a powder's areas at 532 nm and 300 K, off resonance", "program": "The DFT code, with our own scripts for the modes, their symmetries and their areas", "known_error": "In our tests on 40 insulators, half of 110 measured Raman lines were met within 1.4%, and nine in ten within 7%; the line of largest area was the one that is measured strongest in 8 of 10 crystals (whose spectra we took from memory), and no efficiency was set against a measured one."}, "notes": ["Strongest means of largest area. Widths aren't calculated, and a narrow line may stand taller.", "Only a few kinds of bond are examined in naming a mode's motion, so it may also stretch others.", "The remaining notes are on the crystal's structure and ground state.", "The gap in r²SCAN is typically 20 to 30% too narrow, by our tests."], "caution": "Some of these results are doubtful; see the notes after them.", "values": {"lines_allowed_by_symmetry": 4, "strongest_line_cm-1": 332, "strongest_line_percent_of_area": 46, "strongest_line_efficiency_1e-9_per_cm_per_sr": 280, "total_efficiency_1e-9_per_cm_per_sr": 600, "lines": [{"frequency_cm-1": 102, "symmetry": "Eg", "area_percent_of_strongest": 30, "kinetic_energy_and_motion": "La 99%"}, {"frequency_cm-1": 196, "symmetry": "A1g", "area_percent_of_strongest": 37, "kinetic_energy_and_motion": "La 97%"}, {"frequency_cm-1": 332, "symmetry": "Eg", "area_percent_of_strongest": 100, "kinetic_energy_and_motion": "O 99%; stretches La–O"}, {"frequency_cm-1": 382, "symmetry": "A1g", "area_percent_of_strongest": 49, "kinetic_energy_and_motion": "O 97%; stretches La–O"}], "optical_modes_by_where_symmetry_allows_them": {"Raman": "2A1g + 2Eg", "infrared": "2A2u + 2Eu"}, "mean_electronic_permittivity": 5.16}, "structure": {"cell": {"a": 4.093, "c": 7.172}, "sites": [["La", "2d", "1/3", "2/3", 0.2885], ["O", "2d", "1/3", "2/3", 0.6236], ["Se", "1a", 0, 0, 0]], "relaxed_in": "r²SCAN", "starting_structure": "a measured one from the Crystallography Open Database"}, "ground_state": {"method": "r²SCAN", "program": "dft", "energy_above_hull_meV_per_atom": 0, "magnetic_order": "none"}, "notes_on_the_results": {"notes": ["With a least direct gap of only 2.90 eV in r²SCAN, the Raman strengths are rough, and in our test a gap of 1.2 eV gave ZnO the wrong strongest line. They grow fast as a gap narrows, so any error in the gap shows in them, and a laser of 2.33 eV that is near the real gap, or above it, gives other strengths, by resonance.", "A separate calculation of its harmonic spectrum, by frozen waves, found no imaginary mode at its own wavevectors."]}, "run_times": {"this_property": ["r²SCAN DFPT Γ-point phonons, permittivity and Born charges with their ground state (5 atoms, 196 k-points, further k-points of its own for the field's response): 12 s on 16 vCPUs (AMD EPYC).", "r²SCAN DFPT Raman tensors and χ⁽²⁾ with their ground state (5 atoms, 144 k-points, further k-points of its own for the field's response): 24 s on 16 vCPUs (AMD EPYC).", "Together these used 9.6 vCPU-minutes."]}}